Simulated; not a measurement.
{"formula": "Mg3GeTe4", "space_group": "I-42m", "property": "spin–orbit splittings at the band edges", "method": {"name": "r²SCAN with spin–orbit coupling", "program": "dft", "known_error": "In our tests on 11 semiconductors with no atom heavier than tellurium, r²SCAN's split-off energies were typically 5% under the measured ones (in Carrier and Wei, arXiv:cond-mat/0403409), while its gaps are usually too narrow, and its spin splittings have had only one test against measurement (Sakano et al., arXiv:1205.3005)."}, "notes": ["The bands, and so the gap, were made self-consistent with spin–orbit coupling, with no atom moved.", "Coordinates of k are in the reciprocal axes of the conventional cell.", "The remaining notes are on the crystal's structure and ground state.", "The gap in r²SCAN+rVV10 is typically 20 to 30% too narrow, by our tests."], "values": {"r²SCAN_gap_without_the_coupling_eV": 1.26, "r²SCAN_gap_with_the_coupling_eV": 1.24, "valence_top_at": "near k = (0.5, 0.02, 0.5)", "conduction_bottom_at": "Γ", "valence_spin_splitting_meV": 11, "valence_spin_splitting_coefficient_α_eV_Å": 0.28, "conduction_spin_splitting_meV": 0, "conduction_spin_splitting_coefficient_α_eV_Å": "under 0.05"}, "structure": {"cell": {"a": 6.502, "c": 13.019}, "sites": [["Mg", "2a", 0, 0, 0], ["Mg", "4d", 0, 0.5, 0.25], ["Ge", "2b", 0, 0, 0.5], ["Te", "8i", 0.2424, 0.2424, 0.1282]], "relaxed_in": "r²SCAN+rVV10", "starting_structure": "a calculated one from the Alexandria database"}, "ground_state": {"method": "r²SCAN+rVV10", "program": "dft", "energy_above_hull_meV_per_atom": 115, "magnetic_order": "none"}, "notes_on_the_results": {"notes": ["Without the coupling, neither edge is a threefold level that lies clear of the other bands, so no split-off energy is given.", "Spins at the valence edge: the band's two branches lie 11 meV apart. The edge lies 0.020 Å⁻¹ from the zone-boundary point k = (0.5, 0, 0.5), where time reversal makes them meet, and 2.9 meV higher than the band there. Near that point they part by 2αk, with a linear coefficient α of 0.28 eV Å across [2 0 3] and next to nothing along it. The spins turn the opposite way to k as k goes round the point, in Dresselhaus's pattern. Their component along any one axis makes up at most 51% of their squared length, with each direction of k weighted by its splitting squared. Rashba's pattern makes up 1% of the spins' squared length, with the same weights.", "Spins at the conduction edge: the band's two branches lie within 1 meV of each other. Near Γ they have no splitting that is linear in k, or one with a coefficient under 0.05 eV Å."]}, "run_times": {"this_property": ["r²SCAN single point, 2 runs (8 atoms): 7 s (32 k-points) and 12 s (147 k-points) on 4 vCPUs (AMD EPYC).", "r²SCAN single point with band energies, 2 runs (8 atoms, 32 k-points): 15 s (bands at 40 k-points) and 16 s (bands at 35 k-points) on 4 vCPUs (AMD EPYC).", "r²SCAN+SOC single point with band energies (8 atoms, 32 k-points, with a search for the band edges over many further k-points): 32 s on 16 vCPUs (AMD EPYC).", "Together these used 12 vCPU-minutes."]}}